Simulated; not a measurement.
{"series": "Capture at the levels of Al_Ga–Li_Zn in crystalline InGaZnO₄, with Ga and Zn ordered in rows", "what_changes": "the charge", "about": "These values are gathered from the members' own records, and the series may have further members that aren't given here. A pair of members is compared in the methods that have both. The methods disagree on it if two put it in opposite orders, each by more than any stated margin, and it's otherwise too close to tell if one is within that margin. Signs are counted likewise. A percentage is null where the mean size is within the margin. Agreement between methods doesn't show that they're right.", "quantities": [{"quantity": "the level above the valence band, in eV", "methods_and_checks": ["DFT, in supercells of 120 to 224 sites, with the screened hybrid HSE06, r²SCAN with 1/ε∞ of exact exchange (DD-r²SCAN), the middle-range hybrid HISS and plain r²SCAN. Each has its own band edges and its own curves, along the line between the two charges' minima. A small v is a vacancy. HSE06's levels passed their lab check, missing 55 measured ones, mostly in Si, Ge and GaN, by 0.13 eV on average (10% of the gap), while HISS's and r²SCAN's failed it. HSE06's differences within a host missed by 0.14 eV, nearly their own mean size, its only three in oxides were about 0.4 eV too shallow, and no gate oxide or silicon nitride was checked."], "members": [{"member": "(+1/0)", "note": "Its own record has further notes.", "HSE06": 0.24, "DD-r²SCAN": 0.89, "HISS": 0.77}, {"member": "(0/-1)", "note": "Its own record has further notes.", "HSE06": 0.51, "DD-r²SCAN": 1.14, "r²SCAN": 0.09}]}, {"quantity": "the mean of the two charges' relaxation energies, in eV", "methods_and_checks": ["DFT, in supercells of 120 to 224 sites, with the screened hybrid HSE06, r²SCAN with 1/ε∞ of exact exchange (DD-r²SCAN), the middle-range hybrid HISS and plain r²SCAN. Each has its own band edges and its own curves, along the line between the two charges' minima. A small v is a vacancy. These missed their lab check: 20 in HSE06, mostly in GaN, were too large by 0.17 eV on average (53% of their mean), as an offset and not a factor, though changes within a host were good to 28%."], "members": [{"member": "(+1/0)", "note": "Its own record has further notes. HSE06's and DD-r²SCAN's rest on an extended curve.", "HSE06": 0.93, "DD-r²SCAN": 1.19, "HISS": 1.27}, {"member": "(0/-1)", "note": "Its own record has further notes. HSE06's, DD-r²SCAN's, HISS's and r²SCAN's rest on an extended curve.", "HSE06": 1.06, "DD-r²SCAN": 1.23, "HISS": 1.36, "r²SCAN": 0.29}], "agreement": {"margin": 0.03, "all methods": {"on_each_member's_sign": {"agree": 2, "disagree": 0}, "on_each_pair's_order": {"disagree": 0}}, "DD-r²SCAN against HSE06": {"on_each_member's_sign": {"agree": 2, "disagree": 0}, "on_each_pair's_order": {"disagree": 0}, "mean_difference": 0.215, "mean_absolute_difference_as_percent_of_the_mean_size": 21.6, "mean_absolute_difference_in_changes_between_members_as_percent_of_their_mean_size": 69.2}, "HISS against HSE06": {"on_each_member's_sign": {"agree": 2, "disagree": 0}, "on_each_pair's_order": {"disagree": 0}, "mean_difference": 0.32, "mean_absolute_difference_as_percent_of_the_mean_size": 32.2, "mean_absolute_difference_in_changes_between_members_as_percent_of_their_mean_size": 30.8}}}, {"quantity": "the classical barrier to capturing an electron, in eV, where the level is in the gap and the curves give one under 2.5", "methods_and_checks": ["DFT, in supercells of 120 to 224 sites, with the screened hybrid HSE06, r²SCAN with 1/ε∞ of exact exchange (DD-r²SCAN), the middle-range hybrid HISS and plain r²SCAN. Each has its own band edges and its own curves, along the line between the two charges' minima. A small v is a vacancy. These missed their lab check: half of 16 in HSE06 were 0.12 to 2.3 eV where the measured activation energy is under 0.09, so a high one doesn't show that the real capture is slow."], "members": [{"member": "(+1/0)", "note": "Its own record has further notes. HSE06's, DD-r²SCAN's and HISS's rest on an extended curve."}, {"member": "(0/-1)", "note": "Its own record has further notes. r²SCAN's rests on an extended curve."}]}, {"quantity": "the classical barrier to capturing a hole, in eV, where the level is in the gap and the curves give one under 2.5", "methods_and_checks": ["DFT, in supercells of 120 to 224 sites, with the screened hybrid HSE06, r²SCAN with 1/ε∞ of exact exchange (DD-r²SCAN), the middle-range hybrid HISS and plain r²SCAN. Each has its own band edges and its own curves, along the line between the two charges' minima. A small v is a vacancy. These missed their lab check: half of 16 in HSE06 were 0.12 to 2.3 eV where the measured activation energy is under 0.09, so a high one doesn't show that the real capture is slow."], "members": [{"member": "(+1/0)", "note": "Its own record has further notes. DD-r²SCAN's and HISS's rest on an extended curve.", "DD-r²SCAN": 0.01, "HISS": 0.05}, {"member": "(0/-1)", "note": "Its own record has further notes. HSE06's, DD-r²SCAN's, HISS's and r²SCAN's rest on an extended curve.", "HSE06": 0.05, "DD-r²SCAN": 0.0, "HISS": 0.02, "r²SCAN": 0.03}]}]}